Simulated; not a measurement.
{"formula": "GaSiF5", "space_group": "Immm", "property": "lattice thermal conductivity", "of": {"temperature_K": 300}, "method": {"name": "harmonic phonons by finite displacements in r²SCAN", "program": "Our DFT code for the forces and phonopy 4.13 for the interpolation, with our own scripts for the force constants and sums", "known_error": "In our tests of r²SCAN, 11 of 136 crystals with a measured structure had an imaginary mode, and in 7 crystals whose lowest mode was at 20i to 73i cm⁻¹, VASP's lay within 9 cm⁻¹ of it."}, "notes": ["Wavevectors q are in the reciprocal axes of the conventional cell.", "The remaining notes are on the crystal's structure and ground state.", "The gap of a halide in r²SCAN is typically 25 to 35% too narrow, by our tests."], "caution": "Some of these results are doubtful; see the notes after them.", "structure": {"cell": {"a": 3.575, "b": 7.304, "c": 8.301}, "sites": [["Ga", "2a", 0, 0, 0], ["Si", "2c", 0.5, 0.5, 0], ["F", "2d", 0.5, 0, 0.5], ["F", "4h", 0, 0.2283, 0.5], ["F", "4i", 0, 0, 0.3013]], "relaxed_in": "r²SCAN", "starting_structure": "a calculated one from the Alexandria database"}, "values": {"conductivity_W_per_m_K": null}, "ground_state": {"method": "r²SCAN", "program": "our DFT code", "energy_above_hull_meV_per_atom": 131, "magnetic_order": "none"}, "notes_on_the_results": {"notes": ["No conductivity was calculated, since the Boltzmann equation needs every phonon to be real.", "There are imaginary modes at 10 of the 10 wavevectors that were calculated. The lowest calculated mode is 83i cm⁻¹ at q = (1/2, 0, 1/2). It has 97% of its kinetic energy on F. F moves furthest. So the crystal would distort at 0 K, unless zero-point motion prevents it. Heat can make such a structure stable, which harmonic phonons can't show."]}, "run_times": {"this_property": ["Our DFT code, r²SCAN single point, 47 runs: from 11 s (7 atoms, 96 k-points) to 43 s (21 atoms, 32 k-points) on 4 vCPUs (Intel Xeon), summing to 20 min.", "Our DFT code, r²SCAN single point, 24 runs (42 atoms, 16 k-points): 8 to 36 s each on 16 vCPUs, summing to 7.3 min.", "Our DFT code, r²SCAN DFPT permittivity and Born charges with their ground state (7 atoms, 80 k-points, further k-points of its own for the field's response): 37 s on 4 vCPUs (Intel Xeon).", "phonopy, phonon spectrum and thermal properties from given force constants (7 atoms): 3 s on 4 vCPUs (AMD EPYC).", "phonopy, phonon density of states from given force constants (7 atoms): 3 s on 4 vCPUs (AMD EPYC).", "Together these used 3.3 vCPU-hours."]}}